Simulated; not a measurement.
{"formula": "TiB", "space_group": "Pnma", "property": "a calculation that gave no result", "of": {"calculation": "a core-hole calculation", "settings": {"element": "B", "functional": "hse06"}}, "method": {"name": "a core-hole calculation in HSE06, for the crystal as relaxed in r²SCAN", "program": "dft"}, "structure": {"cell": {"a": 6.102, "b": 3.048, "c": 4.557}, "sites": [["Ti", "4c", 0.1776, 0.25, 0.1225], ["B", "4c", 0.0301, 0.25, 0.5995]], "relaxed_in": "r²SCAN", "starting_structure": "a measured one from the Crystallography Open Database"}, "ground_state": {"method": "r²SCAN", "program": "dft", "energy_above_hull_meV_per_atom": 0, "magnetic_order": "none"}, "notes_on_the_results": {"notes": ["The DFT code gave no binding energy, since with the hole the supercell's moments or occupations changed by more than it allows for a hole."]}, "run_times": {"this_calculation": ["HSE06 single point (8 atoms, 256 k-points): 37 s on 16 vCPUs (AMD EPYC).", "HSE06 ΔSCF core-level binding energy from a ground state and a spin-polarised core-hole run, with its final state rejected (32 atoms, 4×4×4 k-mesh): 27 min on 16 vCPUs (AMD EPYC).", "Together these used 7.3 vCPU-hours."]}}